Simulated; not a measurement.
{"material": "AuGa₂ with Cu on 2 of 7 Au sites and Bi on 6 of 14 Ga sites", "family": "alloyed compounds of solder joints and wire bonds", "design": {"compound": "AuGa2", "pad_additive": "Cu", "pad_percent": 30, "solder_additive": "Bi", "solder_percent": 40}, "formula": "Au5Cu2Ga8Bi6", "started_from": "a measured structure of the plain compound (Wyckoff, Crystal Structures, volume 1, 1963; Crystallography Open Database 9009000)", "space_group_of_that_start": "Fm-3m", "method": "r²SCAN, at 0 K, with the cell and atoms relaxed and without spin–orbit coupling", "check_against_measurements": {"summary": "For plain compounds the change of volume passed its check against diffraction, where differences between two missed by 1.6 percentage points (root mean square, 106 crystals), or 2.1 for those of Fe and Co (19). So did an additive's effect on it in alloys without Fe or Co, missing by 0.8 in 10 series. The heat was compared with calorimetry on 52 crystals, and on 11 additions, whose effects it missed by 3.7 kJ for each mole of atoms, against a bar of 2.5, and the energy above rivals is unchecked.", "properties": {"change of volume": {"bar": "missed, with an error in an additive's effect of 1.01 percentage points in alloys with Fe or Co, the only ones that missed, against a bar of 1 and 1.7 for predicting no change", "least_change_taken_as_resolved": "2.2 percentage points"}, "heat of reaction": {"bar": "missed, with an error in a change of 11 kJ for each mole of atoms, against a bar of 8 and 27 for predicting no change", "least_change_taken_as_resolved": "11.1 kJ/mol of atoms"}}}, "warnings": "The compound is in the lowest of the ordered structures that were tried, which isn't always the one that is known, and it may form only when hot or under pressure. Most measured compounds of Cu, Ni, Fe and Co give out more heat than is calculated, so a positive heat needn't mean that one doesn't form. The rivals are the elements and a list of binary compounds, calculated in the same way, with no solid solutions or ternary compounds. Phonons aren't tested.", "volume_change_on_forming_from_the_solid_elements_percent": -0.9, "heat_of_formation_kJ_per_mole_of_atoms": -3.16, "energy_above_its_rivals_kJ_per_mole_of_atoms": 10.75, "rivals_lowest_mixture_by_shares_of_the_atoms": {"Bi": 0.286, "AuGa": 0.275, "AuGa2": 0.302, "Cu9Ga4": 0.138}, "largest_move_of_an_atom_on_relaxing_angstrom": 1.08, "largest_strain_of_the_cells_shape_percent": 13.9, "passes_the_test_of_stability": false, "test_of_stability": "On relaxing, no atom moves by over 0.6 Å and the cell's shape strains by at most 12%. The crystal also lies at most 5 kJ for each mole of atoms above its rivals, or, if the compound without additives already lies above its own rivals, at most 5 kJ more than that.", "volume_cubic_angstrom_per_atom": 22.899, "density_g_per_cm3": 10.096, "structure_before_relaxing": {"cell_angstrom": [[7.9391, 0.0, 0.0], [-1.3232, 7.8281, 0.0], [-1.3232, -1.5656, 7.6699]], "symbols": ["Au", "Bi", "Ga", "Au", "Bi", "Ga", "Au", "Bi", "Ga", "Cu", "Bi", "Ga", "Au", "Ga", "Ga", "Au", "Ga", "Bi", "Cu", "Ga", "Bi"], "fractional_positions": [[0.0, 0.0, 0.0], [0.25, 0.25, 0.25], [0.75, 0.75, 0.75], [0.14286, 0.28571, 0.57143], [0.39286, 0.53571, 0.82143], [0.89286, 0.03571, 0.32143], [0.28571, 0.57143, 0.14286], [0.53571, 0.82143, 0.39286], [0.03571, 0.32143, 0.89286], [0.42857, 0.85714, 0.71429], [0.67857, 0.10714, 0.96429], [0.17857, 0.60714, 0.46429], [0.57143, 0.14286, 0.28571], [0.82143, 0.39286, 0.53571], [0.32143, 0.89286, 0.03571], [0.71429, 0.42857, 0.85714], [0.96429, 0.67857, 0.10714], [0.46429, 0.17857, 0.60714], [0.85714, 0.71429, 0.42857], [0.10714, 0.96429, 0.67857], [0.60714, 0.46429, 0.17857]]}, "structure_after_relaxing": {"cell_angstrom": [[9.0257, -0.2739, 0.1175], [-1.7209, 7.3421, 0.0355], [-1.3331, -1.3644, 7.28]], "symbols": ["Au", "Bi", "Ga", "Au", "Bi", "Ga", "Au", "Bi", "Ga", "Cu", "Bi", "Ga", "Au", "Ga", "Ga", "Au", "Ga", "Bi", "Cu", "Ga", "Bi"], "fractional_positions": [[-0.02771, -0.00508, -0.03289], [0.24327, 0.25165, 0.23699], [0.79819, 0.73166, 0.70764], [0.11001, 0.28558, 0.57292], [0.36922, 0.56062, 0.83742], [0.92569, 0.01073, 0.31934], [0.21746, 0.61439, 0.15216], [0.52728, 0.78415, 0.45065], [0.03, 0.3326, 0.89176], [0.35059, 0.88142, 0.71608], [0.65538, 0.04658, 0.94937], [0.15702, 0.63371, 0.48103], [0.68061, 0.118, 0.34204], [0.86823, 0.41648, 0.544], [0.25492, 0.90975, 0.00295], [0.76818, 0.42698, 0.84961], [0.95233, 0.69005, 0.10724], [0.478, 0.19861, 0.59681], [0.90139, 0.70747, 0.42089], [0.09394, 0.9553, 0.66171], [0.64612, 0.44943, 0.19223]]}, "additives_sites": "One ordered arrangement, the lowest that the learned potential PET-MAD found on relaxing candidates. It also gave the starting volume.", "run_times": ["search of arrangements with the learned potential PET-MAD (21 atoms): 128 s on 16 vCPUs (Intel Xeon).", "r²SCAN relaxation of the cell, 2 runs (21 atoms): 1,750 to 2,471 s each on 16 vCPUs (AMD EPYC, Intel Xeon).", "r²SCAN bands in the DFT code (21 atoms): 226 s on 16 vCPUs (AMD EPYC)."]}